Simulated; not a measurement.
{"formula": "BaV2O6·H2O", "space_group": "P2_12_12_1", "property": "the elastic constants, and the bulk, shear and Young's moduli, in HSE06", "method": {"name": "small strains in HSE06, starting from the crystal as relaxed in HSE06", "program": "dft", "run_in": "HSE06", "as_run": ["The DFT code strained the relaxed crystal in HSE06. Its stresses are corrected for a coarse k-mesh by runs of r²SCAN."], "by_quantity": ["bulk modulus: HSE06, Hill's mean"], "in_general": "The crystal is relaxed in HSE06, with D3 dispersion if its ground state is in HSE06+D3 or has layers, chains or molecules, and strained slightly along each independent direction, in its magnetic order. Each cell's atoms are relaxed on a coarse k-mesh, and r²SCAN's change of stress on a fine one corrects for that, except in magnetic, correlated or nearly gapless insulators. The moduli are Hill's means at 0 K. The DFT code relaxes the crystal and each strained cell's atoms, and gives the stresses. Our own scripts combine them and fit the constants."}, "notes": ["The DFT code strained the relaxed crystal in HSE06. Its stresses are corrected for a coarse k-mesh by runs of r²SCAN."], "values": {"bulk_modulus_in_HSE06_in_GPa": 28, "shear_modulus_in_HSE06_in_GPa": 16, "Young's_modulus_in_HSE06_in_GPa": 41}, "structure": {"cell": {"a": 7.397, "b": 9.003, "c": 10.12}, "sites": [["Ba", "4a", 0.2268, 0.1137, 0.4712], ["V", "4a", 0.0232, 0.7759, 0.6764], ["V", "4a", 0.2078, 0.5044, 0.486], ["O", "4a", 0.0022, 0.2401, 0.6667], ["O", "4a", 0.0556, 0.6043, 0.59], ["O", "4a", 0.0805, 0.3903, 0.3991], ["O", "4a", 0.0947, 0.8706, 0.341], ["O", "4a", 0.1526, 0.5992, 0.0677], ["O", "4a", 0.1765, 0.3678, 0.8826], ["O", "4a", 0.1967, 0.8845, 0.663], ["H", "4a", 0.0213, 0.8804, 0.2617], ["H", "4a", 0.152, 0.7743, 0.3369]], "relaxed_in": "HSE06", "starting_structure": "one from the Crystallography Open Database (Avtamonova et al., Izvestiya Akademii Nauk SSSR, Neorganicheskie Materialy, 1988), to which we added H by geometry"}, "notes_on_the_results": {"notes": ["Elastic constants in GPa (atoms relaxed under strains of about 1%, x along a and y in the plane of a and b): C₁₁ = 58.0, C₁₂ = 23.9, C₁₃ = 18.6, C₂₂ = 69.0, C₂₃ = 16.7, C₃₃ = 29.9, C₄₄ = 11.8, C₅₅ = 17.6, C₆₆ = 25.3.", "A polycrystal, by Hill's mean: bulk modulus 28.3 GPa, shear modulus 16.4 GPa, Young's modulus 41.2 GPa, Poisson's ratio 0.26.", "Held at HSE06's lattice and not its own, and with its atoms relaxed, r²SCAN gives a bulk modulus of 29.2 GPa and a shear modulus of 16.8 GPa."]}, "run_times": {"this_calculation": ["r²SCAN relaxation in a fixed cell for the elastic constants, 7 runs (48 atoms, 36 k-points): from 90 s to 2.0 min (both of those: 8 steps) on 16 vCPUs, summing to 13 min.", "HSE06 relaxation in a fixed cell for the elastic constants, 6 runs (48 atoms, 4 k-points, 5 steps): 33 s to 1.9 min each on 16 vCPUs, summing to 5.2 min.", "r²SCAN single point for the elastic constants, 6 runs (48 atoms, 4 k-points): 28 to 35 s each on 4 vCPUs (Intel Xeon), summing to 3.2 min.", "r²SCAN single point for the elastic constants, 6 runs (48 atoms, 36 k-points): 18 to 60 s each on 16 vCPUs, summing to 2.9 min.", "Together these used 5.7 vCPU-hours."]}}